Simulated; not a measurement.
{"formula": "Sr2Zn3(PO4)2(TeO3)2", "space_group": "P2_1/c", "property": "Seebeck coefficient against doping and temperature", "of": {"carriers": "holes"}, "method": {"name": "Boltzmann equation at a constant relaxation time, on HSE06's bands with spin–orbit coupling, as our own script fitted them to its levels and r²SCAN's", "program": "The DFT code and BoltzTraP2 26.3.1", "known_error": "In our only tests with gaps over 1 eV in r²SCAN, on three oxides and TiCoSb, whose gaps reach 2.2 eV, it fell short of all 14 measured coefficients, typically by a third. Our checks add no k-points between the lines that a note describes, so a value can occasionally be off by several times what they show, above all where many bands cross near an edge, as in a supercell."}, "notes": ["Each mass is that of one parabolic band with as many holes and the same conductivity or Seebeck coefficient.", "While one sign of carrier conducts, the coefficient depends on how the relaxation time changes with energy, and not on its length. The second set of values has scattering in proportion to the density of states, which in doped crystals missed measurements by more, nearly always falling short, and sometimes had the wrong sign.", "The highest power factor is sought among the dopings of 10¹⁷ to 10²¹ per cm³ that give the coefficient the carriers' own sign, and leave the Fermi level within 0.5 eV of the gap.", "Doping only moves the Fermi level in the static crystal's bands, which is crude at 10²¹ per cm³. Phonon drag and polarons are left out, and whether the crystal can be so doped or so heated isn't calculated.", "The remaining notes are on the crystal's structure and ground state.", "The gap in r²SCAN is typically 20 to 30% too narrow, by our tests."], "caution": "Some of these results are doubtful; see the notes after them.", "structure": {"cell": {"a": 5.232, "b": 7.83, "c": 15.321, "beta": 90.85}, "sites": [["Sr", "4e", 0.4998, 0.0487, 0.7984], ["Zn", "2a", 0, 0, 0], ["Zn", "4e", 0.0111, 0.1128, 0.3827], ["P", "4e", 0.0476, 0.2389, 0.1932], ["Te", "4e", 0.4901, 0.2284, 0.5087], ["O", "4e", 0.1147, 0.1097, 0.1216], ["O", "4e", 0.1596, 0.0842, 0.67], ["O", "4e", 0.2035, 0.1844, 0.2767], ["O", "4e", 0.2381, 0.7426, 0.2888], ["O", "4e", 0.2482, 0.7357, 0.5735], ["O", "4e", 0.2921, 0.0486, 0.4595], ["O", "4e", 0.2937, 0.1031, 0.9467]], "relaxed_in": "r²SCAN", "starting_structure": "a measured one from the Crystallography Open Database"}, "values": {"net_doping_per_cm3": [1e+18, 1e+19, 1e+20, 1e+21], "seebeck_coefficient_microvolt_per_K": {"300 K": [754, 555, 356, 153], "600 K": [770, 572, 373, 165], "900 K": [781, 582, 383, 177]}, "seebeck_coefficient_with_scattering_by_density_of_states_microvolt_per_K": {"300 K": [778, 580, 382, 187], "600 K": [806, 608, 409, 204], "900 K": [815, 617, 418, 213]}, "seebeck_coefficient_by_axis_microvolt_per_K": {"best conducting": {"300 K": [748, 550, 351, 148], "600 K": [767, 569, 370, 162], "900 K": [776, 578, 379, 172]}, "second": {"300 K": [767, 569, 370, 165], "600 K": [777, 579, 380, 171], "900 K": [786, 588, 389, 183]}, "third": {"300 K": [null, null, null, null], "600 K": [null, null, null, null], "900 K": [null, null, null, null]}}, "conductivity_over_relaxation_time_1e18_per_ohm_m_s": {"300 K": [0.003, 0.03, 0.3, 2.7], "600 K": [0.0021, 0.021, 0.21, 1.9], "900 K": [0.0016, 0.016, 0.16, 1.5]}, "conductivity_over_relaxation_time_by_axis_1e18_per_ohm_m_s": {"best conducting": {"300 K": [0.0063, 0.063, 0.62, 5.5], "600 K": [0.0042, 0.042, 0.42, 3.8], "900 K": [0.0032, 0.032, 0.32, 2.9]}, "second": {"300 K": [0.0026, 0.026, 0.25, 2.4], "600 K": [0.0019, 0.019, 0.19, 1.8], "900 K": [0.0015, 0.015, 0.15, 1.4]}, "third": {"300 K": [null, null, null, null], "600 K": [null, null, null, null], "900 K": [null, null, null, null]}}, "fermi_level_below_the_valence_band_top_eV": {"300 K": [-0.18, -0.13, -0.06, 0.0], "600 K": [-0.4, -0.28, -0.16, -0.03], "900 K": [-0.62, -0.45, -0.27, -0.07]}, "conductivity_mass_in_electron_masses": {"300 K": [9.4, 9.4, 9.5, 11], "600 K": [13, 13, 14, 15], "900 K": [17, 17, 18, 19]}, "seebeck_mass_in_electron_masses": {"300 K": [7.5, 7.5, 7.4, 6.3], "600 K": [4.3, 4.3, 4.2, 3.5], "900 K": [3.1, 3.1, 3.0, 2.6]}, "highest_power_factor_over_relaxation_time_1e10_W_per_m_K2_s": {"300 K": 6.7, "600 K": 5.4, "900 K": 4.7}, "doping_at_that_power_factor_per_cm3": {"300 K": 7e+20, "600 K": 7e+20, "900 K": 8e+20}, "seebeck_coefficient_at_that_power_factor_microvolt_per_K": {"300 K": 192, "600 K": 202, "900 K": 202}, "gap_of_these_bands_eV": 5.34}, "ground_state": {"method": "r²SCAN", "program": "dft", "energy_above_hull_meV_per_atom": 0, "magnetic_order": "none"}, "notes_on_the_results": {"notes": ["The holes are so heavy that they may hop rather than move in bands, which the calculation assumes.", "The bands are r²SCAN's, corrected by a fit to HSE06's own levels at 47 k-points. Near the edges the fit misses a point that is left out of it by about 7 meV, on average.", "The bands have a gap of 5.34 eV, against a gap of 4.40 eV in r²SCAN with spin–orbit coupling.", "The sums count the calculated bands' states within 1.2 eV of the band edges, with BoltzTraP2's limit on the Fermi function's argument (fd._FD_XMAX) set to 60. For the second set, our script finds the mean squared velocity at each energy in bins of 0.005 meV, on up to eight randomly shifted k-meshes.", "BoltzTraP2 interpolated the bands from 417 k-points that symmetry leaves distinct, and misses further points near the edges by about 2 meV. The crystal's lattice planes lie up to 15.3 Å apart, so each k-point near a band edge was put on a line of 16 across the zone, at right angles to those planes. As a check, the sums were repeated with lines of half as many, and with a Fourier series that is smoother from one line to the next, each time with other random shifts. That changes the given tables of Seebeck coefficients and conductivities by 5% or less, with a coefficient's size taken as at least 86 μV/K and at most 500. Any that it changes by over 5%, or doesn't give, is null, as is an axis's coefficient wherever its conductivity is. So is any mass or power factor that rests on one, or itself changes by over 10%, or whose best doping isn't settled.", "The values without an axis are for grains of all orientations side by side. In so low a symmetry the axes are the conductivity's principal ones, which are found anew at each doping and temperature. It can conduct under 5% as well along the third as it does at best, so the coefficient there is of little use."]}, "run_times": {"this_property": ["r²SCAN+SOC single point with band energies, 7 runs (46 atoms, 16 k-points): from 25 s (bands at 4 k-points) to 2.9 min (bands at 34 k-points) on 16 vCPUs, summing to 11 min.", "Gaussian-process model of a hybrid's correction to the bands, 4 runs: 1 to 3 s each on 4 vCPUs (AMD EPYC), summing to 8 s.", "HSE06+SOC single point with band energies, 7 runs (46 atoms, 8 k-points, bands at 6 k-points, light settings): 16 to 27 min each on 8 vCPUs (Intel Xeon), summing to 2.5 h.", "r²SCAN+SOC single point with band energies, 8 runs (46 atoms, 16 k-points): from 3.7 min (bands at 41 k-points) to 5.4 min (bands at 42 k-points) on 16 vCPUs (Intel Xeon), summing to 35 min.", "BoltzTraP2, band interpolation and Boltzmann transport, 3 runs (46 atoms, 30 bands): from 40 s to 63 s (both of those: 417 irreducible k-points) on 4 vCPUs, summing to 2.5 min.", "Together these used 33 vCPU-hours."]}}